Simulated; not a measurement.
{"formula": "Li2MoO3", "space_group": "C2/m", "property": "band gap", "method": {"name": "HSE06, without phonons or spin–orbit coupling", "program": "dft", "known_error": "In our one test on a magnet of a 4d or 5d metal HSE06's gap was about 2 eV wider than the measured one, and in 44 magnetic insulators of 3d metals it missed by 0.7 eV on average."}, "notes": ["Whether the gap is direct is judged in the zone of the magnetic cell, which is twice as large as the crystal's primitive cell and folds its bands.", "An atomic sphere holds only a third to three quarters of a 4d or 5d ion's spin.", "The remaining notes are on the crystal's structure and ground state.", "The gap in r²SCAN+U may be too narrow, but a U on Mo or W can also open a gap in a crystal that is really a metal.", "r²SCAN+U can choose the wrong magnetic order, or give one to a crystal that really has none."], "caution": "Some of these results are doubtful; see the notes after them.", "values": {"band_gap_eV": 1.5, "gap_type": "direct", "least_direct_gap_eV": 1.5, "sizes_of_the_largest_moments_within_atomic_spheres_μB": {"Mo": 0.94}}, "structure": {"cell": {"a": 5.159, "b": 8.881, "c": 5.217, "beta": 110.19}, "sites": [["Li", "2a", 0, 0, 0], ["Li", "2d", 0, 0.5, 0.5], ["Li", "4g", 0, 0.3437, 0], ["Mo", "4h", 0, 0.1751, 0.5], ["O", "4i", 0.2283, 0, 0.725], ["O", "8j", 0.2448, 0.3264, 0.744]], "relaxed_in": "r²SCAN+U (U = 2.7 eV on Mo)", "starting_structure": "a calculated one from the Materials Project"}, "ground_state": {"method": "r²SCAN+U", "program": "dft", "energy_above_hull_meV_per_atom": 11, "band_gap_eV": 1.42, "magnetic_order": "antiferromagnetic"}, "notes_on_the_results": {"notes": ["HSE06 can hold up moments and open a false gap in a compound of a 4d or 5d metal that is really a metal, as many ruthenates and molybdates are.", "The remaining notes are on the crystal's structure and ground state.", "The crystal's relaxation began in space group P-1 with 12 atoms in the primitive cell, and ended within 0.03 Å of the higher symmetry of space group C2/m.", "A U works against bonds between atoms of Mo or W, and favours moments in their place. In this crystal, atoms of Mo or W have moments, and their polyhedra share edges or faces. Not all such neighbours really bond. But if these do, their moments, their couplings and the gap may be false, and a form with shorter bonds may be more stable. An oxide may also seem much more stable than it is: of 36 with such moments, the U lowered the energy above the hull in 28, and by over 100 meV per atom in 11."]}, "run_times": {"this_property": ["HSE06 single point with band energies, 2 runs (24 atoms, 32 k-points, bands at 5 k-points, spin-polarised): 83 to 97 s each on 16 vCPUs (Intel Xeon).", "PBEsol+U single point, 2 runs (24 atoms, 18 k-points, spin-polarised): 8 to 12 s each on 4 vCPUs (Intel Xeon).", "PBEsol+U search for the lowest filling of the orbitals (24 atoms, 18 k-points, spin-polarised, light settings): 66 s on 4 vCPUs (Intel Xeon).", "Together these used 54 vCPU-minutes."]}}